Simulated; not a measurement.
{"formula": "Cu3Au8Al2", "space_group": "Cmmm", "property": "electric field gradients and quadrupole couplings", "method": {"name": "r²SCAN", "program": "dft", "known_error": "These runs use's own PAW data, which differ from the ground state's."}, "notes": ["The gradients are for atoms at rest. Vzz is the tensor's principal value of largest size. A coupling is the size of eQVzz/h, for the isotope's tabulated quadrupole moment Q (Stone, IAEA, INDC(NDS)-0833, 2021). A site's number counts its element's sites in the structure's order.", "Spin–orbit coupling is left out, which can move the gradients at and beside Au. In our tests it moved some heavy elements' by next to nothing, and Bi's in Bi₂Se₃ by over half."], "caution": "Some of these results are doubtful; see the notes after them.", "structure": {"cell": {"a": 8.413, "b": 12.688, "c": 4.148}, "sites": [["Cu", "2a", 0, 0, 0], ["Cu", "4h", 0.2393, 0, 0.5], ["Au", "4j", 0, 0.1361, 0.5], ["Au", "4j", 0, 0.3822, 0.5], ["Au", "8p", 0.251, 0.1286, 0], ["Al", "4i", 0, 0.2557, 0]], "relaxed_in": "r²SCAN", "starting_structure": "a calculated one from the Alexandria database"}, "values": {"sites": {"Cu1": {"Vzz_1e21_V_per_m2": -0.75, "asymmetry": 0.08, "isotope": "63Cu", "quadrupole_coupling_size_MHz": 4.0, "highest_NQR_line_MHz": 2.0}, "Cu2": {"Vzz_1e21_V_per_m2": null}, "Au1": {"Vzz_1e21_V_per_m2": 3.68, "asymmetry": 0.95, "Vzz_axis": "along b", "isotope": "197Au", "quadrupole_coupling_size_MHz": 48.6, "highest_NQR_line_MHz": 27.8}, "Au2": {"Vzz_1e21_V_per_m2": -6.01, "asymmetry": 0.38, "Vzz_axis": "along a", "isotope": "197Au", "quadrupole_coupling_size_MHz": 79.5, "highest_NQR_line_MHz": 40.7}, "Au3": {"Vzz_1e21_V_per_m2": 7.04, "asymmetry": 0.68, "Vzz_axis": "at 90° to its shortest bond (to Al)", "isotope": "197Au", "quadrupole_coupling_size_MHz": 93.1, "highest_NQR_line_MHz": 50.0}, "Al": {"Vzz_1e21_V_per_m2": 0.05, "asymmetry": 0.28, "isotope": "27Al", "quadrupole_coupling_size_MHz": 0.162, "highest_NQR_line_MHz": 0.048}}}, "ground_state": {"method": "r²SCAN", "program": "dft", "energy_above_hull_meV_per_atom": 60, "magnetic_order": "none"}, "notes_on_the_results": {"notes": ["In 10²¹ V/m², Vzz comes out as −0.26 (asymmetry 0.58) at Cu2. That isn't given as a value, since it changes much with the k-points.", "At Au1, a coarser mesh of k-points changes the gradient by 13%.", "At Au3, a coarser mesh of k-points changes the gradient by 7%.", "By Löwdin's projections in the DFT code, Au1's d orbitals hold 9.71 electrons, and dxy + dx²−y² − (dxz + dyz)/2 − dz² is 0.00, with z along the axis of Vzz; Au2's d orbitals hold 9.70 electrons, and dxy + dx²−y² − (dxz + dyz)/2 − dz² is −0.04, with z along the axis of Vzz; Au3's d orbitals hold 9.71 electrons, and dxy + dx²−y² − (dxz + dyz)/2 − dz² is 0.00, with z along the axis of Vzz. These counts move charge from anions to cations, so they compare only between sites with like neighbours, and to about 0.03 electron. A positive imbalance makes Vzz more positive, but uneven p orbitals, which aren't counted, often outweigh it.", "The gradient at Au1, Au2 and Au3 is less sure than the known error says. Those of linear gold(I) were 11 to 38% too small, and those of square-planar gold(III) up to 1.9 mm/s off, most of all where the measured one is near zero.", "At Cu1 and Al, a coarser mesh of k-points may change the gradient by up to a quarter, or by 0.04 × 10²¹ V/m² where it is small.", "Where the asymmetry is near 1, Vzz's sign and axis say little."]}, "run_times": {"this_property": ["r²SCAN single point with electric field gradients (13 atoms, 864 k-points): 49 s on 4 vCPUs (Intel Xeon).", "r²SCAN single point with electric field gradients on a coarser k-mesh as a check (13 atoms, 384 k-points): 34 s on 4 vCPUs (Intel Xeon).", "r²SCAN single point (13 atoms, 384 k-points): 33 s on 16 vCPUs (Intel Xeon).", "Together these used 14 vCPU-minutes."]}}